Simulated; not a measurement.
{"fragment": "N2H4", "formula": "H4N2", "covered_by": "(EtCp)*, 2 in the cell, or 1.2 a nm²", "abbreviations": {"EtCp": "ethylcyclopentadienyl, C7H9"}, "face": "Ir(111)", "about": "Part of a network of reactions for the thermal atomic layer deposition of Ir on itself. The slab was cut from the crystal at rev-vdW-DF2's lattice (a = 3.859 Å), and is 11.1 Å thick, with its lowest 67% of atoms held. In rev-vdW-DF2's tests of this slab with Cl, CO and an adatom, a finer k-mesh than the energies' moved an energy of adsorption by up to 0.02 eV (1.0%), a wider cell (where the site was the same) by 0.05 eV (2.3%), and more held layers by 0.06 eV (2.9%), where the percentages are of those energies' mean size.", "method": "Plane-wave PAW DFT in our DFT code. rev-vdW-DF2 made the structures and vibrations, from starts that learned potentials proposed, and r²SCAN+rVV10, optB88-vdW and RPBE are single points on those structures. optB88-vdW is close kin to rev-vdW-DF2, so their agreement shows little. RPBE has no dispersion, so it binds large fragments too weakly, to the slab and to each other. A star marks what is adsorbed. Energies are electronic, with no zero-point energy unless they say so. PET-MAD ran with D3 dispersion. The slab is Ir150, with its lowest 100 atoms held, in a cell of 1.61 nm² by 30 Å, with a dipole correction. Its k-mesh is 2×2 shifted for structures and 3×3 shifted for energies, which are extrapolated from a Gaussian smearing of 0.2 eV. Each energy had a search for lower electronic states. rev-vdW-DF2's also tested for a magnet, and the other methods have spin only where it found one. In a bond or a structure the slab's atoms are marked (s) and the layer's (l), and z is from the slab's highest atom under the layer alone. Atoms count as bonded within 1.22 times the sum of their covalent radii plus 0.1 Å, and hollows of different stacking aren't told apart. Wavenumbers are with the slab held still, so by the reduced mass the stretch of a bond to one of its atoms is too low, by up to about half where that atom is much the lighter. The layer is held still too, so the stretch of a heavy atom's bond to one of its light atoms can be several times too low. The layer's copies are spectators, and whatever the equation names is added to them. Every structure has that same count, which stay whole on the slab but are arranged anew, and its energy is taken against the layer alone, as its own search arranged it, which needn't be the lowest way. What is added can squeeze the spectators into the rest of a small cell, which can cost more than on a wide face at this coverage. Only a metal atom that is added, bare or in a complex, may bond to spectators, and not if one of its ligands is their like. Any other bond to one counts as another species, and so as another step. Whether such a layer would form, or last at a process's temperature, isn't tested here.", "the_layer_alone_in_rev-vdW-DF2": {"copies_by_their_bonds": {"C to 1 Ir (×5)": 2}}, "known_errors": ["Against 9 binding energies of H, O and small molecules on Ru, Rh and Ir, derived from measurements, the mean absolute error was 0.33 eV (29% of the mean size) in rev-vdW-DF2, 0.49 (43%) in r²SCAN+rVV10, 0.33 (29%) in optB88-vdW and 0.29 (25%) in RPBE. In rev-vdW-DF2, all of them were too strong. RPBE's error is mostly that of NH₃ and two alkanes, which it binds too weakly or not at all. In rev-vdW-DF2, 7 differences between them of over 0.2 eV (0.61 on average) were 25% off, and 100% had the right sign. So rev-vdW-DF2 missed our pass mark (0.2 eV and 25%, with differences under 50% off and 85% right in sign). Trends between faces are barely tested. No measured case had a halogen, a precursor or a large ligand, or was on Mo or a compound.", "That check is of clean faces. Among spectators only two values were checked, water's binding among O on Ru and CO's barrier to burning among O on Rh (with 0.44 of a layer, against the measured 0.5), and the mean absolute error was 0.18 eV (20% of the mean size) in rev-vdW-DF2, 0.33 (37%) in r²SCAN+rVV10, 0.18 (21%) in optB88-vdW and 0.27 (30%) in RPBE. These are too few for a pass.", "A lower arrangement may exist. A fragment that is no step's reactant has seldom had such a start.", "Of 161 random states and tops on covered faces, a search twice as long from another seed found one lower by over 0.1 eV for 29 (18%), by 1.12 eV at most, and only a higher one for 25. It found one for 1 of the 2 that had none.", "In 14 random cases with no spin in the narrower cells, VASP's r²SCAN+rVV10 gave the saddles' heights over their two ends within 0.008 eV of this program's on average (1.0% of their mean size), and 0.04 eV at worst."], "search": "The learned potential PET-MAD relaxed 73 starts, and then 32 changes to the lowest. Another learned potential relaxed the lowest again. DFT relaxed 4 of the proposed structures.", "reaction": "N2H4(g) → N2H4*", "its_energy_eV": {"covered": {"rev-vdW-DF2": -1.4, "r²SCAN+rVV10": -1.59, "optB88-vdW": -1.39, "RPBE": -0.62, "range": "0.97 eV, 78% of their mean size (0.20 eV without RPBE)", "signs": "agree"}, "clean": {"rev-vdW-DF2": -1.73, "r²SCAN+rVV10": -1.99, "optB88-vdW": -1.65, "RPBE": -0.74}}, "rise_from_the_clean_face_eV": {"rev-vdW-DF2": 0.33, "r²SCAN+rVV10": 0.4, "optB88-vdW": 0.26, "RPBE": 0.12, "range": "0.28 eV, 101% of their mean size (0.14 eV without RPBE)", "signs": "agree"}, "in_rev-vdW-DF2": {"bonded": "N to 1 Ir", "bonded_on_the_clean_face": "N to 1 Ir (×2)", "bonds_to_the_slab_Å": {"N4–Ir(s)": [2.14]}, "own_bonds_Å": {"N1–H2": 1.03, "N1–H3": 1.03, "N1–N4": 1.45, "N4–H5": 1.03, "N4–H6": 1.03}, "bader_charge_e": 0.21, "bader_charges_e": {"N1": -0.64, "H2": 0.36, "H3": 0.35, "N4": -0.65, "H5": 0.39, "H6": 0.4}, "work_function_eV": {"the_layer_alone": 4.25, "with_it": 4.06}, "wavenumbers_cm-1": "27 97 116 240 295 434 622 898 1086 1099 1193 1418 1554 1605 3226 3285 3310 3378", "to_the_nearest_spectators_Å": ["H2–H(l) 3.25", "H5–H(l) 3.46"], "structure_Å": "N1 0.00 0.00 2.76; H2 0.26 0.94 2.41; H3 0.76 -0.60 2.40; N4 -1.17 -0.37 1.98; H5 -1.44 -1.32 2.28; H6 -1.93 0.26 2.25; Ir(s) -1.12 -0.38 -0.16; H(l) 1.01 3.81 3.73; H(l) -0.01 -4.47 2.42"}, "notes": ["Some of the clean face's values are from a cell of another width."], "run_times": ["a search for a fragment's layers with the learned potential PET-MAD (262 atoms): 4,219 s on 16 vCPUs (AMD EPYC).", "anneals by molecular dynamics, and relaxations with a learned potential, and not DFT (182 atoms): 118 s on one shared H100.", "relaxations with a learned potential, and not DFT, 2 runs (182 to 188 atoms): 2 s each on one shared H100.", "rev-vdW-DF2 relaxation of a slab in our DFT code, 8 runs (182 to 188 atoms): 279 to 691 s each on 16 vCPUs (AMD EPYC).", "a run of our DFT code that needed more memory, 3 runs (182 to 188 atoms): 237 to 380 s each on 16 vCPUs (AMD EPYC).", "rev-vdW-DF2 single point on a slab in our DFT code, with a search for lower electronic states, 3 runs (182 to 188 atoms): 706 to 2,561 s each on 32 vCPUs (AMD EPYC, Intel Xeon).", "a search for a fragment's poses with the learned potential PET-MAD (156 atoms): 227 s on 16 vCPUs (AMD EPYC).", "a search for a fragment's poses among spectators with the learned potential PET-MAD (188 atoms): 768 s on 16 vCPUs (AMD EPYC).", "r²SCAN+rVV10 single point on a slab in our DFT code, with a search for lower electronic states, 2 runs (182 to 188 atoms): 803 to 1,579 s each on 16 vCPUs (AMD EPYC, Intel Xeon).", "optB88-vdW single point on a slab in our DFT code, with a search for lower electronic states, 2 runs (182 to 188 atoms): 208 to 929 s each on 16 vCPUs (AMD EPYC, Intel Xeon).", "RPBE single point on a slab in our DFT code, with a search for lower electronic states, 2 runs (182 to 188 atoms): 271 to 272 s each on 16 vCPUs (AMD EPYC).", "rev-vdW-DF2 single point on a slab in our DFT code, with a search for lower electronic states (182 atoms): 318 s on 16 vCPUs (Intel Xeon).", "rev-vdW-DF2 force constants of an adsorbate by finite differences in our DFT code (188 atoms): 2,665 s on 16 vCPUs (AMD EPYC)."]}